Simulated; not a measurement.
{"subject": "Diffusion of one V adatom on Ag(110)", "series": ["Adatoms on Ag(110), in which the adatom changes", "V adatoms on metals' fcc (110) faces, in which the substrate's metal changes"], "substrate": "The cell has Ag₈₄ and one adatom, in 11.53 × 12.23 Å at 90°, and is 24.1 Å high. It was cut from the fcc crystal (a = 4.077 Å in r²SCAN+rVV10), with close-packed rows along x, and its lowest 36 atoms are held. The clean slab was relaxed in each semilocal method, also from one random shake, which found nothing lower by over 0.02 eV. No other reconstruction was tried, whatever the real face does.", "method": {"r²SCAN+rVV10": "Plane-wave PAW in the DFT code, with a cutoff of 450 eV (the middle of a smooth one), 3 × 3 k-points centred on Γ, Gaussian smearing of 0.15 eV extrapolated to zero, and a dipole correction. Spin is collinear, with a free moment. Each site and saddle is converged to 0.03 eV/Å on DFT's own forces, and each saddle's DFT curvature along its path is negative or nearly zero, unless a doubt says otherwise. Forces had an SCF tolerance of 1e-6 eV an atom, which is looser than the default. Each energy had the default, and the program's search for lower electronic states.", "PBEsol": "Converged in the same way at its own lattice constant (-0.6%), with a cutoff of 420 eV. Its points began at r²SCAN+rVV10's, and it had no search of its own for other sites or paths.", "RPBE": "Converged in the same way at its own lattice constant (+3.3%), with a cutoff of 420 eV. Its points began at r²SCAN+rVV10's, and it had no search of its own for other sites or paths.", "search": "The learned potential PET-OMat-S v1.0.0, corrected to this case's 21 r²SCAN+rVV10 points, proposed the structures. From 7 unlike places it found 1 site and traced 2 paths between sites, and 2 exchanges with one surface atom, of which DFT followed the lowest if it came within about 0.6 eV of the hops. Every energy here is DFT's, but which sites a saddle joins, and the stability of each point in other directions, rest on that corrected potential.", "left_out": "The energies have no zero-point or thermal part, and no spin–orbit coupling. The cell is neutral, and the surface has no defects but those named."}, "known_errors": ["Against 87 measured barriers on flat faces, mostly of metals, r²SCAN+rVV10's median error is 26% (0.08 eV), more often too high than too low, which misses our mark of 20%. Between cases that share an adatom or a substrate and differ by over 0.1 eV, it has the right order in 169 of 186 pairs, with a mean error of 47% of the mean difference. The measurements have errors too, and those of different laboratories sometimes differ severalfold. On the 67 that all three have, the median errors are 25% in r²SCAN+rVV10, 26% in PBEsol and 19% in RPBE.", "Against 26 measured adsorption energies of metal atoms, nearly all on metals, r²SCAN+rVV10's median error is 26% (0.53 eV; always guessing the measured median gives 15%), and it binds too strongly in 21. That misses our mark of 10%.", "A harder search from other starts, begun on another potential, was made for 24 random cases of this sort. It changed none of 31 barriers by over 0.03 eV, and 2 more had a value in only one of the searches. Rearranged structures are only met by chance, and it met one over 0.1 eV below the usual search's lowest in 1 of those cases. In one its lowest site was 1.6 eV (20%) higher.", "In 15 random cases on flat metals, two more layers with a finer k-mesh and more vacuum changed barriers by a mean of 0.01 eV (2% of their mean size) and at most 0.03 eV, and adsorption energies by a mean of 0.04 eV (1% or less of their mean size) and at most 0.14 eV. In 1 case the larger cell gave no barrier. In one more the two cells' lowest sites were unlike structures, 2.8 eV apart.", "In 11 random cases on flat metals, a wider cell changed barriers by a mean of 0.01 eV (3% of their mean size) and at most 0.07 eV, and adsorption energies by a mean of 0.04 eV (1% of their mean size) and at most 0.11 eV. In one more the two cells' lowest sites were unlike structures, 1.1 eV apart."], "meanings": "An adsorption energy is from the clean slab and the free atom, and is negative where the atom binds. A barrier for hopping is the highest saddle on the lowest route that was found from the adatom's lowest site to a copy of it, less that site's energy. A structure counts as rearranged, and not as a site, if an atom of the slab has left its place, or if the adatom lies over 2 Å below where it would touch the slab from above (by covalent radii). In an exchange the adatom takes a surface atom's place, and that atom becomes the adatom. Its barrier also counts from the lowest site.", "energies_eV": {"barrier for hopping, in the easiest direction": {"r²SCAN+rVV10": 0.206, "PBEsol": 0.246, "RPBE": 0.208}, "barrier for hopping, in any other direction": {"r²SCAN+rVV10": 1.154, "PBEsol": 1.423, "RPBE": 1.133}, "barrier for exchange with a surface atom": {"r²SCAN+rVV10": 0.172, "PBEsol": 0.234, "RPBE": 0.131}, "adsorption energy": {"r²SCAN+rVV10": -2.894, "PBEsol": -3.402, "RPBE": -2.481}}, "agreement_between_methods": ["The barrier for hopping spans 0.040 eV among these 3 methods, or 18% of their mean size.", "The adsorption energy spans 0.921 eV among these 3 methods, or 31% of their mean size.", "Of the easiest hop and exchange, exchange is lower in r²SCAN+rVV10 and RPBE, while the two lie within 0.02 eV in PBEsol.", "They agree on the sign of each energy that more than one of them gives."], "rates_per_second": {"about": "At 25, 100, 250 and 400 °C, for crossing one copy of that saddle from the site that its barrier counts from, by transition-state theory with no tunnelling or recrossing. Every method takes r²SCAN+rVV10's prefactors, which treat the adatom alone, on a held slab, as a quantum harmonic oscillator. The prefactors haven't been checked against measurements, and an error of 0.1 eV in a barrier changes a rate 49-fold at 25 °C and 5.6-fold at 400 °C.", "hopping, in the easiest direction": {"prefactor": "2.2e12, 2.2e12, 2.2e12, 2.2e12 (from vibrations of 2.5, 4.1 and 4.7 THz at the site, and 4.4 and 5.0 THz across the saddle)", "r²SCAN+rVV10": "7.3e8, 3.6e9, 2.3e10, 6.3e10", "PBEsol": "1.5e8, 1.0e9, 9.4e9, 3.2e10", "RPBE": "6.7e8, 3.4e9, 2.2e10, 6.1e10", "fastest_over_slowest": "4.7, 3.5, 2.4, 2"}, "hopping, in any other direction": {"prefactor": "3.9e12, 3.8e12, 3.8e12, 3.8e12 (from vibrations of 2.5, 4.1 and 4.7 THz at the site, and 2.9 and 4.4 THz across the saddle)", "r²SCAN+rVV10": "1.2e-7, 9.9e-4, 2.9e1, 8.7e3", "PBEsol": "3.4e-12, 2.3e-7, 7.4e-2, 8.4e1", "RPBE": "2.7e-7, 1.9e-3, 4.6e1, 1.2e4", "fastest_over_slowest": "8.0e4, 8.3e3, 6.2e2, 1.5e2"}, "exchange with a surface atom": {"prefactor": "2.2e12, 2.2e12, 2.2e12, 2.2e12 (assumed to be that for hopping in the easiest direction, so these rates may be tenfold off or more)", "note": "The barrier is under 3 kT from 250 °C in RPBE, and from 400 °C in r²SCAN+rVV10. The motion is then no longer by separate hops, and the rate is only a scale.", "r²SCAN+rVV10": "2.7e9, 1.0e10, 4.8e10, 1.1e11", "PBEsol": "2.4e8, 1.5e9, 1.2e10, 3.9e10", "RPBE": "1.3e10, 3.7e10, 1.2e11, 2.3e11", "fastest_over_slowest": "55, 25, 9.8, 5.9"}}, "routes_in_r²SCAN+rVV10": {"barrier for hopping, in the easiest direction": "The route runs along the close-packed rows. On the corrected potential the route has 1 move, of 2.9 Å, and advances by (-2.9, 0.0) Å.", "barrier for hopping, in any other direction": "The route runs across the close-packed rows. On the corrected potential the route has 1 move, of 4.1 Å, and advances by (0.0, 4.1) Å.", "barrier for exchange with a surface atom": "On the corrected potential the Ag atom that is pushed out ends 5.0 Å from where the adatom was, across the close-packed rows."}, "sites_and_saddles_in_r²SCAN+rVV10": {"lowest site": {"place": "a hollow of the trough", "nearest_neighbours_A": "1 Ag at 2.72, 4 Ag at 2.81", "height_over_the_clean_slab's_outermost_atom_A": 1.27, "most_displaced_atom_of_the_slab": "Ag, by 0.13 Å", "adatom's_Bader_charge_e": 0.73, "adatom's_Hirshfeld_moment_muB": 3.38, "cell's_moment_muB": 3.66, "change_in_the_work_function_eV": -0.26, "atoms_around_the_adatom_A": "V 0.00 0.00 0.00; Ag -0.01 0.00 -2.72; Ag 1.42 2.07 -1.26; Ag 1.42 -2.07 -1.26; Ag -1.45 -2.06 -1.26; Ag -1.45 2.06 -1.26; Ag 2.86 0.00 -2.56; Ag -2.89 0.00 -2.56"}, "saddle of the hop in the easiest direction": {"energy_over_the_lowest_site_eV": 0.206, "place": "a long bridge, in the trough", "nearest_neighbours_A": "1 Ag at 2.62, 1 Ag at 2.63, 2 Ag at 2.87", "height_over_the_clean_slab's_outermost_atom_A": 1.22, "most_displaced_atom_of_the_slab": "Ag, by 0.28 Å", "adatom's_Bader_charge_e": 0.74, "adatom's_Hirshfeld_moment_muB": 3.34, "cell's_moment_muB": 3.63, "change_in_the_work_function_eV": -0.27, "adatom's_rough_share_of_the_motion_along_the_path": 0.86, "atoms_around_the_adatom_A": "V 0.00 0.00 0.00; Ag 0.00 -2.32 -1.23; Ag 0.00 2.32 -1.24; Ag 1.41 0.00 -2.50; Ag -1.41 0.00 -2.50; Ag 2.83 -2.03 -1.18; Ag -2.83 -2.03 -1.18; Ag 2.83 2.04 -1.18; Ag -2.83 2.04 -1.18"}, "saddle of the hop in another direction": {"energy_over_the_lowest_site_eV": 1.154, "place": "a short bridge, on a row", "nearest_neighbours_A": "1 Ag at 2.66, 1 Ag at 2.67", "height_over_the_clean_slab's_outermost_atom_A": 2.17, "most_displaced_atom_of_the_slab": "Ag, by 0.08 Å", "adatom's_Bader_charge_e": 0.53, "adatom's_Hirshfeld_moment_muB": 3.87, "cell's_moment_muB": 4.28, "change_in_the_work_function_eV": -0.41, "adatom's_rough_share_of_the_motion_along_the_path": 0.97, "atoms_around_the_adatom_A": "V 0.00 0.00 0.00; Ag -1.50 0.02 -2.20; Ag 1.52 0.02 -2.20; Ag 0.01 -2.01 -3.47; Ag 0.01 2.06 -3.48; Ag -1.43 -4.04 -2.16; Ag 1.45 -4.05 -2.16; Ag -4.32 0.02 -2.16; Ag -1.43 4.09 -2.16; Ag 1.45 4.09 -2.16"}, "saddle of the exchange": {"energy_over_the_lowest_site_eV": 0.172, "nearest_neighbours_A": "1 Ag at 2.67, 1 Ag at 2.69, 1 Ag at 2.73, 1 Ag at 2.92, 1 Ag at 2.96", "height_over_the_clean_slab's_outermost_atom_A": 1.0, "most_displaced_atom_of_the_slab": "Ag, by 0.94 Å, with its neighbours 1 V at 2.69, 1 Ag at 2.71, 1 Ag at 2.72, 1 Ag at 2.87, 1 Ag at 2.94 Å", "adatom's_Bader_charge_e": 0.76, "adatom's_Hirshfeld_moment_muB": 3.31, "cell's_moment_muB": 3.7, "change_in_the_work_function_eV": -0.16, "adatom's_rough_share_of_the_motion_along_the_path": 0.43, "atoms_around_the_adatom_A": "V 0.00 0.00 0.00; Ag 0.91 0.34 -2.48; Ag -0.61 -2.56 -0.56; Ag -0.59 2.46 -1.01; Ag 2.16 -1.70 -0.98; Ag -1.93 0.27 -2.22; Ag 2.25 2.28 -0.96; Ag -3.35 -1.78 -0.96; Ag -0.56 -1.75 -3.76"}, "end of the exchange": {"nearest_neighbours_A": "2 Ag at 2.82, 3 Ag at 2.83, 1 Ag at 2.87, 1 Ag at 2.88, 1 Ag at 2.90", "height_over_the_clean_slab's_outermost_atom_A": -0.01, "most_displaced_atom_of_the_slab": "Ag, by 2.83 Å, with its neighbours 1 Ag at 2.71, 1 Ag at 2.78, 1 Ag at 2.80, 1 Ag at 2.81, 1 V at 2.82 Å", "place": "in the place of the atom that it pushed out", "adatom's_Bader_charge_e": 0.88, "adatom's_Hirshfeld_moment_muB": 3.08, "cell's_moment_muB": 3.55, "change_in_the_work_function_eV": -0.08, "atoms_around_the_adatom_A": "V 0.00 0.00 0.00; Ag 1.44 -2.02 -1.33; Ag -1.51 -2.01 1.27; Ag 1.44 2.05 -1.31; Ag 0.00 0.03 -2.83; Ag -1.44 2.06 -1.32; Ag -1.44 -2.02 -1.44; Ag 2.88 0.02 0.00; Ag -2.89 0.06 0.04; Ag 2.88 0.02 -2.82; Ag -2.89 0.03 -2.82; Ag 0.00 -4.05 0.04; Ag 0.00 4.09 0.00"}}, "clean_surface": {"work_function_eV": {"r²SCAN+rVV10": 4.19, "PBEsol": 4.29, "RPBE": 3.98}, "top_layer's_d_band_centre_from_the_Fermi_level_eV": {"r²SCAN+rVV10": {"Ag": -4.32}}}, "free_atom": {"moment_muB": {"r²SCAN+rVV10": 5.0, "PBEsol": 5.0, "RPBE": 5.0}, "has_fractional_occupations_in": ["PBEsol"], "note": "Each is that method's lowest state, while the real atom has 3 unpaired electrons (by ASE's table)."}, "run_times": ["r²SCAN+rVV10 relaxation of a bulk metal in the DFT code (1 atoms): 8 s on 8 vCPUs (AMD EPYC).", "r²SCAN+rVV10 relaxation of a clean slab (84 atoms): 518 s on 16 vCPUs (AMD EPYC).", "search for sites and paths on the learned potential PET-OMat-S v1.0.0 (85 atoms): 92 s on 8 vCPUs (AMD EPYC).", "r²SCAN+rVV10 single points that steer the search in the DFT code, 6 runs (85 atoms): 19 to 57 s each on one H100.", "search for sites and paths on the learned potential PET-OMat-S v1.0.0, corrected to the DFT points so far, 2 runs (85 atoms): 131 to 195 s each on 8 vCPUs (AMD EPYC, Intel Xeon).", "r²SCAN+rVV10 points that settle a minimum, and its search for lower states, in the DFT code, 2 runs (85 atoms): 84 to 109 s each on one H100.", "r²SCAN+rVV10 points that settle a saddle, and its search for lower states, in the DFT code, 3 runs (85 atoms): 78 to 260 s each on one H100.", "r²SCAN+rVV10 single point of a clean slab, with the search for lower states, in the DFT code (84 atoms): 584 s on 16 vCPUs (AMD EPYC).", "r²SCAN+rVV10 states of a free atom in the DFT code (1 atoms): 68 s on 8 vCPUs (AMD EPYC).", "r²SCAN+rVV10 single points for the adatom's vibrations in the DFT code, 3 runs (85 atoms): 67 to 102 s each on one H100.", "PBEsol relaxation of a bulk metal in the DFT code (1 atoms): 8 s on 8 vCPUs (AMD EPYC).", "PBEsol relaxation of a clean slab, 2 runs (84 atoms): 24 to 316 s each on 16 vCPUs (AMD EPYC).", "PBEsol single point of a clean slab, with the search for lower states, in the DFT code (84 atoms): 492 s on 16 vCPUs (AMD EPYC).", "PBEsol states of a free atom in the DFT code (1 atoms): 22 s on 8 vCPUs (AMD EPYC).", "PBEsol points that settle a minimum, and its search for lower states, in the DFT code (85 atoms): 44 s on one H100.", "PBEsol points that settle a saddle, and its search for lower states, in the DFT code, 3 runs (85 atoms): 39 to 47 s each on one H100.", "RPBE relaxation of a bulk metal in the DFT code (1 atoms): 8 s on 8 vCPUs (AMD EPYC).", "RPBE relaxation of a clean slab, 2 runs (84 atoms): 24 to 328 s each on 16 vCPUs (AMD EPYC).", "RPBE single point of a clean slab, with the search for lower states, in the DFT code (84 atoms): 362 s on 16 vCPUs (AMD EPYC).", "RPBE states of a free atom in the DFT code (1 atoms): 31 s on 8 vCPUs (AMD EPYC).", "RPBE points that settle a minimum, and its search for lower states, in the DFT code (85 atoms): 36 s on one H100.", "RPBE points that settle a saddle, and its search for lower states, in the DFT code, 3 runs (85 atoms): 41 to 85 s each on one H100."]}